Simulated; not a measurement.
{"formula": "TiW7", "space_group": "R-3m", "property": "Bader charges", "method": {"name": "r²SCAN, with Bader's analysis of the density", "program": "our DFT code", "known_error": "In our tests on over 100 crystals, our DFT code's and VASP's mean charges of an element differed by 0.01 e in the median, and by about 0.3 e at most, in perchlorates, where our DFT code's match a calculation with all the electrons."}, "notes": ["Sites are numbered by element in the order of the structure's list, and are given only where an element's atoms differ by 0.05 e or more.", "A Bader charge is not an oxidation state: in a salt it's usually smaller, and in an alloy it also counts how the atoms share the space.", "Our own script averages the atoms' charges, and gives any maximum of the density on a bond between two like atoms of a non-metal or metalloid to those atoms.", "Electrons between the atoms, as in an electride, count as an atom's unless the density has a maximum there.", "The values leave out spin–orbit coupling."], "values": {"mean_charges_e": {"Ti": 1.24, "W": -0.18}, "charges_of_unlike_sites_e": {"W1": -0.06, "W2": -0.27, "W3": -0.12}, "mean_basin_volumes_Å3": {"Ti": 9.6, "W": 16.7}}, "structure": {"cell": {"a": 8.949, "c": 10.964}, "sites": [["Ti", "6c", 0, 0, 0.1259], ["W", "6c", 0, 0, 0.3763], ["W", "18h", 0.1662, 0.8338, 0.7084], ["W", "18h", 0.1668, 0.8332, 0.2087]], "relaxed_in": "r²SCAN", "starting_structure": "a calculated one from the Alexandria database"}, "ground_state": {"method": "r²SCAN", "program": "our DFT code", "energy_above_hull_meV_per_atom": 3, "magnetic_order": "none"}, "run_times": {"this_property": ["Our DFT code, r²SCAN single point with Bader charges (16 atoms, 500 k-points): 31 s on 16 vCPUs (AMD EPYC)."]}}